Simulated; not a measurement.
{"formula": "MgZn2Se3", "space_group": "Cc", "property": "point defect", "of": {"defect": "Zn vacancy", "site": ["Zn", "4a", 0.0007, 0.2527, 0.5005]}, "method": {"name": "HSE06 supercell at one k-point, with the atoms held where r²SCAN left them after a search in PBEsol, and corrected for its size", "program": "VASP 6.6.1, with our DFT code for the band gap and the permittivities, and pydefect 0.10.1 for the correction", "known_error": "This sort of defect wasn't checked systematically, but donors' levels deeper than 0.1 eV were 0.3 eV from measured ones on average, and anion vacancies' 0.5 eV; it binds localised holes less deeply than our study in r²SCAN, by up to 2 eV in the widest gaps."}, "notes": ["At a charge of 0 or above, the vacancy's holes can bond the anions around it in many ways. So further starting structures brought those anions together, or moved one towards the empty site. The most promising new structures, if any, were also relaxed in r²SCAN, and count where it finds them clearly lower. A still lower one isn't ruled out.", "The remaining notes are on the crystal's structure and ground state.", "The gap in r²SCAN is typically 20 to 30% too narrow, by our tests."], "caution": "Some of these results are doubtful; see the notes after them.", "structure": {"cell": {"a": 7.051, "b": 12.238, "c": 7.042, "beta": 109.34}, "sites": [["Mg", "4a", 0, 0.0856, 0], ["Zn", "4a", 0.0007, 0.2527, 0.5005], ["Zn", "4a", 0.0019, 0.4172, 0.0005], ["Se", "4a", 0.37, 0.411, 0.1162], ["Se", "4a", 0.3714, 0.2432, 0.629], ["Se", "4a", 0.3861, 0.0824, 0.1296]], "relaxed_in": "r²SCAN", "starting_structure": "a calculated one from the Alexandria database"}, "values": {"host_band_gap_eV": 2.78, "stable_charges": [2, 0, -1, -2], "further_charges_may_be_stable": true, "transition_levels": [{"charges": "+2/0", "above_valence_band_eV": 0.58, "below_conduction_band_eV": 2.2}, {"charges": "0/-1", "above_valence_band_eV": 0.9, "below_conduction_band_eV": 1.89}, {"charges": "-1/-2", "above_valence_band_eV": 1.02, "below_conduction_band_eV": 1.76}]}, "ground_state": {"method": "r²SCAN", "program": "our DFT code", "energy_above_hull_meV_per_atom": 13, "magnetic_order": "none"}, "notes_on_the_results": {"notes": ["Charges from +4 to −2 were calculated, in a supercell of 48 atoms whose images lie 10.8 Å apart. There, at one mean-value k-point, away from Γ, VASP relaxed 43 defect structures with PBEsol, and then, with r²SCAN, the best at each charge that the defect held. A relaxation stops, often at its first step in the second functional, once it is predicted to gain under 4 meV more in the first or 8 meV in the second, and that gain is counted. One that runs out of steps may have up to 50 meV left. The size correction (after Kumagai and Oba) uses a static permittivity of 8.4 to 8.5 by axis. Of two sites it is on the one that is lowest at a charge of −2, by 0.03 eV in PBEsol. Its other charges were started only there, and on another site its levels may differ.", "VASP then ran HSE06 on four of the defect's structures and on the perfect cell, with the atoms held. Those are the states that were stable in r²SCAN or might become so, and the hybrid hasn't tested any other charge. The valence-band top is the perfect cell's highest level, moved by r²SCAN's step from its k-point to the true top, and the gap of 2.8 eV is HSE06's by our DFT code.", "As the Fermi level rises through the gap, the defect's charge goes from +2 to 0, then −1, then −2. (+2/0) lies 0.58 eV above the valence-band top and 2.20 eV below the conduction-band bottom. It takes more than one electron at once, and there the charge +1 lies at most 0.58 eV higher (which is what a free hole adds to the charge of 0), so the size of any negative U isn't known. (0/−1) lies 0.90 eV above the valence-band top and 1.89 eV below the conduction-band bottom. (−1/−2) lies 1.02 eV above the valence-band top and 1.76 eV below the conduction-band bottom.", "Counting from the valence-band top, the study from r²SCAN's energies, in the same gap, has (+2/−1) unsettled at 0.47 eV; (−1/−2) at 1.38 eV. That study's energy at a charge of −1 isn't plain r²SCAN's, whose self-interaction tends to spread a carrier. The trapped hole's energy is taken from its orbital, as calculated in the same structure without that carrier.", "At a charge of −2, its 4 nearest Se (at first 2.46 Å away) move about 0.05 Å inwards. At a charge of −1, with one unpaired electron and 62% of the atoms' spin on one Se, its 4 nearest Se (at first 2.46 Å away) move by up to 0.3 Å outwards and 0.2 Å inwards. At a charge of 0, one Se atom nearby moves 1.2 Å towards the site, and then has 1 Se at 2.44 Å and 2 Mg at 2.67 Å. At a charge of +2, one Se atom nearby moves 3.1 Å, into the empty site, and then has 3 Se at 2.53 to 2.61 Å.", "With self-interaction taken out, the study in r²SCAN traps a hole 1.38 eV from the valence-band top, at a charge of −1. Methods can differ by half an eV or more on such a carrier, even on one structure.", "At a charge of +2 it has in effect become Se on Zn's site beside a vacancy of Se. No barrier to that change was calculated, so a plain vacancy may persist, with other levels. Only the nearest neighbours are listed, so longer bonds may be left out.", "The charge −1 is stable by only 0.06 eV, which is within this method's error, so it may not be stable at all. HSE06 often makes so wide a gap too narrow, by a few tenths of an eV or, in the widest, by over 2 eV, so levels may lie further from one edge or both than is given, and one just inside the true gap may be missed."]}, "run_times": {"this_property": ["Our DFT code, r²SCAN single point (12 atoms, 36 k-points): 13 s on 4 vCPUs (AMD EPYC).", "Our DFT code, HSE06 single point (12 atoms, 36 k-points): 69 s on 16 vCPUs (AMD EPYC).", "Our DFT code, r²SCAN single point with band energies (12 atoms, 4×4×4 k-mesh, bands at 4 k-points): 18 s on 4 vCPUs (AMD EPYC).", "Our DFT code, r²SCAN DFPT Γ-point phonons, permittivity and Born charges with their ground state (12 atoms, 60 k-points, 5×5×5 k-mesh for the density and further k-points of its own for the field's response): 1.8 min on 16 vCPUs (AMD EPYC).", "pydefect, finite-size charge corrections, 48 runs: 2 to 4 s each on 4 vCPUs, summing to 1.7 min.", "Its runs, timed or not, include those on the perfect crystal, and the semilocal search for the defect's structures."]}}